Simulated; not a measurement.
{"formula": "AgNpI6", "space_group": "C2/m", "property": "band gap", "method": {"name": "HSE06, without phonons or spin–orbit coupling", "program": "dft", "known_error": "We have no test on such magnets, and in our tests on four magnetic dioxides of actinides HSE06 missed the measured gap by 0.3 eV on average."}, "notes": ["Whether the gap is direct is judged in the zone of the magnetic cell, which is twice as large as the crystal's primitive cell and folds its bands.", "HSE06 with spin–orbit coupling isn't set up here for magnets.", "Spin–orbit coupling, which is left out, splits a partly filled f shell, and may change this gap markedly.", "The remaining notes are on the crystal's structure and ground state.", "A partly filled 5f shell has several states in r²SCAN, and a calculation can end in one that is up to 0.1 eV per atom above the lowest, with another gap and another ranking of the magnetic orders.", "The ground state's moments on neptunium are the spins alone, without the orbital moments that spin–orbit coupling brings. The real moments on neptunium, and their order, may be quite different, or they may vanish.", "r²SCAN puts the filled 5f levels of neptunium too high and the empty ones too low, which can close a gap.", "Without a U, r²SCAN+rVV10 can turn an insulating oxide or halide with moments into a metal.", "r²SCAN+rVV10 can give a metal moments that are too large, or that the real one lacks, and can choose the wrong order."], "values": {"band_gap_eV": 0.45, "gap_type": "indirect", "least_direct_gap_eV": 0.78, "band_gap_with_spin_orbit_eV": null}, "structure": {"cell": {"a": 7.426, "b": 12.38, "c": 7.475, "beta": 113.33}, "sites": [["Ag", "2a", 0, 0, 0], ["Np", "2d", 0, 0.5, 0.5], ["I", "4i", 0.2669, 0, 0.7369], ["I", "8j", 0.2316, 0.1689, 0.2383]], "relaxed_in": "r²SCAN+rVV10", "starting_structure": "a calculated one from the Alexandria database"}, "ground_state": {"method": "r²SCAN+rVV10", "program": "dft", "energy_above_hull_meV_per_atom": 37, "band_gap_eV": 0.0, "band_gap_with_spin_orbit_eV": 0.0, "magnetic_order": "antiferromagnetic"}, "notes_on_the_results": {"notes": ["The remaining notes are on the crystal's structure and ground state.", "Spin–orbit coupling takes the ground state's density of states at the Fermi level from 0.25 to 0.35 per eV per atom."]}, "run_times": {"this_property": ["HSE06 single point with band energies, with its SCF unconverged, 2 runs (16 atoms, 18 k-points, bands at 10 k-points, spin-polarised): 5.1 to 6.7 min each on 32 vCPUs (Intel Xeon).", "PBEsol+U single point, with its SCF unconverged (16 atoms, 4 k-points, spin-polarised): 94 s on 4 vCPUs (Intel Xeon).", "PBEsol+U single point, 2 runs (16 atoms, 4 k-points, spin-polarised): 33 s to 6.3 min each on 4 vCPUs (Intel Xeon).", "PBEsol+U search for the lowest filling of the orbitals (16 atoms, 4 k-points, spin-polarised, light settings): 6.0 min on 4 vCPUs (Intel Xeon).", "HSE06 single point with band energies, 2 runs (16 atoms, 18 k-points, spin-polarised): 50 min (bands at 10 k-points) and 55 min (bands at 7 k-points) on 32 vCPUs (Intel Xeon).", "Together these used 63 vCPU-hours."]}}